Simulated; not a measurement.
{"material": "amorphous SiO₂/largely crystalline HfO₂ with an oxide layer of 50% Ce and 50% Dy", "family": "dipole layers between amorphous silica and largely crystalline hafnia", "design": {"dopant": "Ce", "codopant": "Dy", "share": 50}, "added_cations_1e14_per_cm2": {"Ce": 3.63, "Dy": 3.63}, "method": "Learned potentials made this structure. NEP89 quenched the two films, and PET-MAD relaxed them, and then, with every mass set to 25 u, melted the middle of the stack at 5000 K, held it at 3200 K for 4.5 ps, cooled it to 1400 K in 9 ps and then to 100 K, and relaxed it. r²SCAN in our DFT code at 500 eV (PAW, Γ point, dipole correction) then relaxed it for up to 12 steps, towards 0.12 eV/Å. Atoms tagged 0 stayed where the potentials put them, and those tagged 2 moved as one body. The undoped stacks' and crystalline oxides' values were calculated beforehand in our DFT code, with the same PAW files. A threshold shift is the vacuum step of a blank, which is the same stack with a layer of HfO₂, less this stack's. The learned potential is poor for open 4f shells, so it melted Y in place of Dy, and only the DFT relaxation tells the two apart. There Dy is trivalent, with its 4f electrons held in the core, so their levels are left out of the gap.", "check_against_measurements": "This method missed its check: for six elements, differences between mean shifts were 0.32 V off, where 0.25 was allowed and predicting no change gives 0.44. That supports a large change's direction, and not its size. The other quantities are unchecked. No measured shift was compared for Ce. Measured with Dy alone, in other stacks: about −0.25 V from a 1 nm cap, of which an unknown share reached the interface (Van Elshocht et al., Journal of Vacuum Science and Technology B 27, 209, 2009).", "limits": "There is no silicon channel, gate metal or fixed charge, and the layer was put at the interface by hand. The potentials have no explicit long-range electrostatics. PET-MAD's energies favour large dipoles more than r²SCAN's do, so it probably exaggerates differences between layers. The slab's free faces can set its gap. The melt's height is fixed by an assumed volume for each oxide, which the added thickness mostly repeats.", "note": "This is one small glass. Its step scatters from glass to glass by 0.6 to 1.2 V, depending on the layer, so only the mean of many is a prediction. A state's shares are as our DFT code divides it among the atoms, and another division would give other shares.", "caution": "Some of these results are doubtful; see the notes after them.", "zero_of_the_shifts": "The blank only adds HfO₂ to HfO₂, which should shift nothing, yet its vacuum step lies 0.26 ± 0.05 V from that of the stack with no layer, for an unknown cause. So the zero of these shifts is unsure by about that much, and those from the blank were mostly more negative than the measured ones.", "threshold_shift_of_all_cells_V": {"mean": -0.493, "standard_error": 0.064, "cells": 121, "mean_from_the_stack_with_no_layer": -0.224}, "r2SCAN": {"vacuum_step_hafnia_less_silica_eV": -0.559, "slab_gap_eV": 1.428, "highest_filled_state_shares": {"O": 0.95, "Si": 0.0, "Hf": 0.05, "Dy": 0.0, "Ce": 0.0}, "lowest_empty_state_shares": {"O": 0.03, "Si": 0.0, "Hf": 0.0, "Dy": 0.0, "Ce": 0.97}, "threshold_shift_V": -0.836, "largest_force_left_eV_per_angstrom": 0.103, "dopants": {"Ce": {"effective_coordination_number": 4.71, "oxygen_bond_angstrom": 2.202, "share_of_its_oxygens_on_Si": 0.33, "share_of_its_oxygens_on_Hf": 0.39}, "Dy": {"effective_coordination_number": 5.44, "oxygen_bond_angstrom": 2.248, "share_of_its_oxygens_on_Si": 0.28, "share_of_its_oxygens_on_Hf": 0.44}}, "Si_O_Si_bridges": 44, "oxygens_on_one_Si": 8, "O_O_bonds": 0}, "structure_from_the_learned_potentials": {"cell_angstrom": [10.5, 10.5, 29.0], "elements": "O O Si O Si O O O O O Si Si O O O O O O O Si O O Si O O O O O Si O O O O Si O Si O Si O O Si O O O Si O O O Si O Si Si Si Si Si O O O O O O O O O Si Si Si Si O Si O Si O O O Hf O O O O O O O Hf Hf O O O O O Hf Hf O O O O O O Hf Hf O O Hf O Hf O O Hf Hf O Hf Hf O O Hf O Hf O O Hf O O O O O O Hf O Hf O O Hf O O O Hf O Hf Hf O O Hf Hf O Dy O Ce O Ce O Ce O Dy O O O Ce O O O O O Dy O O Dy", "tags": "1110110010000111110001001100101010111010100110110100000000110000011111112122121211122221112122111121111112211221122212222121222211221112112221121111111111111111111111", "positions_angstrom": [[0.41, 3.399, 11.779], [10.38, 3.934, 9.247], [2.197, 0.564, 9.311], [2.556, 7.418, 8.516], [0.03, 2.743, 10.349], [5.004, 4.006, 13.678], [2.048, 0.667, 7.689], [3.734, 3.728, 5.755], [1.614, 9.577, 9.672], [0.396, 8.59, 7.472], [4.088, 7.032, 8.166], [5.14, 9.681, 6.637], [4.251, 5.845, 7.078], [2.104, 5.509, 18.348], [3.723, 0.719, 9.915], [7.318, 4.248, 12.341], [0.14, 7.419, 9.744], [1.366, 5.384, 13.333], [7.866, 5.01, 7.366], [4.957, 4.532, 6.44], [5.914, 10.472, 7.838], [8.252, 10.497, 9.076], [1.022, 4.642, 8.329], [4.654, 8.32, 7.376], [4.586, 2.038, 12.035], [6.311, 8.893, 9.935], [7.579, 8.41, 7.667], [7.849, 2.363, 8.106], [6.594, 4.495, 13.811], [9.134, 9.117, 5.595], [9.322, 0.254, 14.491], [1.551, 3.405, 7.417], [7.199, 4.346, 9.735], [1.189, 8.236, 8.82], [5.274, 10.172, 11.996], [9.74, 7.333, 11.094], [2.699, 6.713, 11.478], [7.139, 3.821, 8.186], [3.843, 4.399, 11.273], [9.204, 5.132, 5.223], [1.762, 6.852, 12.797], [6.347, 9.361, 5.561], [3.873, 10.435, 5.964], [2.167, 5.062, 9.399], [5.002, 0.899, 10.962], [7.524, 7.031, 5.48], [6.509, 6.484, 11.302], [9.078, 2.024, 10.474], [2.306, 0.413, 6.105], [1.212, 1.674, 9.992], [7.704, 5.474, 5.818], [7.001, 9.549, 8.661], [0.225, 5.644, 5.611], [2.143, 3.384, 5.876], [7.676, 8.526, 6.042], [5.615, 3.677, 7.657], [6.231, 4.824, 5.411], [2.024, 1.841, 5.372], [4.504, 6.359, 9.582], [6.392, 1.428, 10.24], [0.423, 7.21, 5.155], [0.58, 5.734, 7.205], [1.295, 9.807, 5.44], [1.266, 4.502, 5.046], [0.193, 8.676, 5.88], [3.294, 5.643, 10.417], [7.497, 5.23, 11.071], [7.869, 1.498, 9.515], [0.335, 7.535, 12.321], [4.036, 3.438, 12.549], [2.595, 3.122, 13.295], [1.086, 3.807, 13.179], [9.183, 6.896, 22.119], [5.725, 2.703, 18.272], [7.433, 9.649, 23.892], [5.686, 8.36, 23.513], [3.91, 2.983, 19.968], [2.188, 4.376, 21.929], [0.148, 8.612, 15.493], [3.937, 1.966, 23.951], [2.021, 0.16, 14.666], [4.105, 1.607, 16.331], [5.741, 5.512, 18.264], [9.189, 3.117, 23.517], [0.435, 0.532, 22.418], [5.691, 4.368, 21.932], [0.439, 1.966, 23.946], [3.774, 6.91, 16.457], [2.177, 2.712, 18.072], [7.455, 2.978, 20.043], [9.184, 8.361, 23.511], [9.217, 9.364, 19.86], [3.93, 9.65, 23.887], [7.434, 7.208, 23.939], [3.947, 5.482, 20.225], [3.908, 0.268, 20.244], [9.182, 0.15, 18.298], [7.448, 5.505, 20.247], [7.435, 5.777, 22.413], [7.374, 1.492, 18.569], [0.478, 8.22, 20.189], [4.502, 9.404, 15.68], [5.645, 9.33, 19.779], [0.422, 5.496, 20.323], [2.185, 9.404, 19.777], [3.932, 7.21, 23.939], [3.935, 4.405, 23.884], [2.197, 4.108, 19.773], [0.398, 1.524, 18.546], [0.431, 9.651, 23.883], [3.933, 5.779, 22.413], [7.468, 6.814, 18.512], [5.658, 7.974, 18.199], [7.439, 1.964, 23.954], [3.936, 0.532, 22.425], [0.437, 4.407, 23.88], [3.936, 6.73, 18.466], [5.689, 9.619, 21.934], [2.186, 6.898, 22.115], [5.689, 3.114, 23.519], [2.188, 1.646, 22.13], [7.438, 0.264, 20.253], [5.685, 6.892, 22.122], [0.446, 0.273, 20.233], [2.182, 9.622, 21.929], [9.187, 4.371, 21.929], [2.188, 3.118, 23.515], [5.688, 1.643, 22.137], [3.994, 1.534, 18.519], [9.081, 2.706, 18.079], [9.186, 1.647, 22.133], [7.437, 0.529, 22.426], [9.232, 5.547, 18.325], [7.659, 7.485, 16.565], [3.869, 8.231, 19.93], [2.184, 8.362, 23.508], [0.329, 3.205, 14.453], [5.706, 4.14, 19.769], [0.434, 5.781, 22.407], [7.44, 4.405, 23.887], [9.179, 9.622, 21.932], [9.134, 4.118, 19.762], [0.44, 6.766, 18.761], [0.436, 7.211, 23.935], [5.731, 7.454, 15.635], [2.214, 0.2, 18.189], [2.119, 1.997, 15.663], [2.013, 8.035, 18.143], [5.654, 0.443, 15.153], [7.436, 0.902, 16.429], [6.606, 8.438, 12.013], [7.325, 3.459, 14.802], [0.418, 9.62, 13.616], [0.31, 1.427, 16.515], [6.498, 6.063, 14.165], [9.019, 5.88, 11.062], [8.792, 9.34, 16.205], [7.457, 8.244, 19.966], [8.743, 8.536, 11.498], [9.378, 8.067, 18.259], [5.642, 0.193, 18.315], [0.408, 3.017, 19.932], [8.991, 2.295, 15.497], [2.281, 7.92, 13.849], [6.806, 9.209, 14.479], [2.45, 8.64, 15.995]]}, "structure_after_r2SCAN": {"cell_angstrom": [10.5, 10.5, 29.0], "elements": "O O Si O Si O O O O O Si Si O O O O O O O Si O O Si O O O O O Si O O O O Si O Si O Si O O Si O O O Si O O O Si O Si Si Si Si Si O O O O O O O O O Si Si Si Si O Si O Si O O O Hf O O O O O O O Hf Hf O O O O O Hf Hf O O O O O O Hf Hf O O Hf O Hf O O Hf Hf O Hf Hf O O Hf O Hf O O Hf O O O O O O Hf O Hf O O Hf O O O Hf O Hf Hf O O Hf Hf O Dy O Ce O Ce O Ce O Dy O O O Ce O O O O O Dy O O Dy", "tags": "1110110010000111110001001100101010111010100110110100000000110000011111112122121211122221112122111121111112211221122212222121222211221112112221121111111111111111111111", "positions_angstrom": [[0.396, 3.43, 11.716], [10.363, 3.926, 9.21], [2.194, 0.545, 9.306], [2.556, 7.418, 8.516], [0.025, 2.739, 10.308], [5.033, 3.821, 13.649], [2.048, 0.667, 7.689], [3.734, 3.728, 5.755], [1.571, 9.576, 9.681], [0.396, 8.59, 7.472], [4.088, 7.032, 8.166], [5.14, 9.681, 6.637], [4.251, 5.845, 7.078], [2.072, 5.147, 18.0], [3.728, 0.61, 9.893], [7.334, 4.151, 12.286], [0.147, 7.356, 9.691], [1.301, 5.395, 13.316], [7.866, 5.01, 7.366], [4.957, 4.532, 6.44], [5.914, 10.472, 7.838], [8.247, 10.493, 9.082], [1.022, 4.642, 8.329], [4.654, 8.32, 7.376], [4.466, 1.973, 11.959], [6.258, 8.92, 9.917], [7.579, 8.41, 7.667], [7.849, 2.363, 8.106], [6.599, 4.397, 13.745], [9.134, 9.117, 5.595], [9.253, 0.123, 14.194], [1.551, 3.405, 7.417], [7.21, 4.292, 9.728], [1.189, 8.236, 8.82], [5.337, 10.199, 12.055], [9.728, 7.278, 11.025], [2.674, 6.666, 11.423], [7.139, 3.821, 8.186], [3.918, 4.4, 11.247], [9.204, 5.132, 5.223], [1.736, 6.834, 12.73], [6.347, 9.361, 5.561], [3.873, 10.435, 5.964], [2.188, 5.018, 9.384], [5.002, 0.843, 10.939], [7.524, 7.031, 5.48], [6.526, 6.41, 11.214], [9.081, 2.014, 10.457], [2.306, 0.413, 6.105], [1.228, 1.675, 9.986], [7.704, 5.474, 5.818], [7.001, 9.549, 8.661], [0.225, 5.644, 5.611], [2.143, 3.384, 5.876], [7.676, 8.526, 6.042], [5.615, 3.677, 7.657], [6.231, 4.824, 5.411], [2.024, 1.841, 5.372], [4.514, 6.356, 9.57], [6.382, 1.418, 10.237], [0.423, 7.21, 5.155], [0.58, 5.734, 7.205], [1.295, 9.807, 5.44], [1.266, 4.502, 5.046], [0.193, 8.676, 5.88], [3.316, 5.613, 10.387], [7.522, 5.167, 11.051], [7.86, 1.498, 9.509], [0.313, 7.507, 12.247], [4.023, 3.398, 12.494], [2.562, 3.163, 13.216], [1.041, 3.821, 13.128], [9.143, 6.506, 21.765], [5.684, 2.365, 17.954], [7.393, 9.259, 23.539], [5.646, 7.97, 23.159], [3.872, 2.613, 19.648], [2.147, 3.986, 21.575], [0.171, 8.569, 15.246], [3.897, 1.576, 23.598], [2.07, 0.164, 14.329], [4.107, 1.372, 16.026], [5.689, 5.182, 17.913], [9.149, 2.728, 23.163], [0.395, 0.142, 22.065], [5.651, 3.978, 21.578], [0.399, 1.576, 23.592], [3.668, 6.743, 16.154], [2.151, 2.344, 17.775], [7.428, 2.616, 19.703], [9.144, 7.971, 23.158], [9.181, 8.994, 19.508], [3.89, 9.261, 23.533], [7.394, 6.819, 23.586], [3.901, 5.107, 19.87], [3.859, -0.113, 19.893], [9.125, -0.186, 17.937], [7.406, 5.138, 19.881], [7.395, 5.387, 22.059], [7.323, 1.15, 18.252], [0.428, 7.833, 19.886], [4.47, 9.269, 15.349], [5.616, 8.962, 19.438], [0.379, 5.112, 19.961], [2.144, 9.027, 19.449], [3.892, 6.821, 23.585], [3.895, 4.016, 23.531], [2.16, 3.75, 19.442], [0.357, 1.162, 18.207], [0.39, 9.262, 23.53], [3.893, 5.39, 22.059], [7.438, 6.455, 18.152], [5.617, 7.64, 17.827], [7.399, 1.574, 23.6], [3.896, 0.142, 22.071], [0.397, 4.017, 23.526], [3.876, 6.385, 18.126], [5.649, 9.229, 21.58], [2.146, 6.509, 21.761], [5.649, 2.725, 23.166], [2.148, 1.257, 21.777], [7.406, -0.118, 19.902], [5.645, 6.503, 21.769], [0.423, -0.113, 19.851], [2.142, 9.232, 21.575], [9.147, 3.982, 21.576], [2.148, 2.728, 23.161], [5.648, 1.254, 21.784], [3.977, 1.173, 18.214], [9.05, 2.366, 17.727], [9.146, 1.257, 21.779], [7.396, 0.14, 22.072], [9.185, 5.197, 17.97], [7.643, 7.249, 16.244], [3.839, 7.856, 19.586], [2.144, 7.973, 23.154], [0.282, 3.159, 14.364], [5.663, 3.799, 19.426], [0.394, 5.392, 22.053], [7.4, 4.015, 23.534], [9.139, 9.232, 21.579], [9.098, 3.766, 19.416], [0.394, 6.415, 18.43], [0.395, 6.821, 23.581], [5.635, 7.337, 15.448], [2.227, -0.202, 17.785], [2.113, 1.919, 15.435], [1.943, 7.682, 17.854], [5.591, 0.311, 14.747], [7.344, 0.671, 16.088], [6.608, 8.351, 11.967], [7.37, 3.433, 14.762], [0.447, 9.611, 13.39], [0.325, 1.141, 16.189], [6.421, 5.974, 13.981], [9.038, 5.813, 11.041], [8.738, 9.105, 15.88], [7.423, 7.869, 19.598], [8.724, 8.48, 11.372], [9.374, 7.729, 17.912], [5.62, -0.152, 17.995], [0.363, 2.642, 19.583], [8.971, 2.107, 15.328], [2.303, 7.927, 13.712], [6.81, 8.997, 14.208], [2.415, 8.6, 15.857]]}, "notes_on_the_results": {"known_limit": "Where our DFT code holds a lanthanide's 4f shell in the core, it uses pslibrary's PAW files with an added f projector. That projector was set by agreement with VASP, so a repeat in VASP isn't wholly independent. "}, "run_times": ["melt and quench of 2 cells with the learned potential PET-MAD, 64 runs (166 atoms): 2,069 to 6,482 s each on 4 vCPUs (AMD EPYC, Intel Xeon).", "r²SCAN relaxation in our DFT code, 128 runs (166 atoms): 449 to 12,205 s each on 16 vCPUs (AMD EPYC, Intel Xeon).", "HSE06 single point in our DFT code, 3 runs (166 atoms): 586 to 864 s each on 16 vCPUs (AMD EPYC, Intel Xeon)."]}